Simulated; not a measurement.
{"formula": "Cu2InBS4", "space_group": "I-4", "property": "second-order optical susceptibility", "method": {"name": "r²SCAN perturbation theory to third order, for the electrons at low frequency with the ions held", "program": "The DFT code, with our own scripts for the figures over directions", "known_error": "In our tests on 17 crystals with gaps over 1.5 eV in r²SCAN, a main entry was typically 15% from the one measured with infrared light and at worst 3 times it, in NaNO₂, and small entries were far rougher."}, "notes": ["The response has local fields but no excitons, and keeps r²SCAN's own gap, which is about 1.6 eV on its k-mesh, though a mesh can miss the band edges.", "d is half of χ⁽²⁾, in Voigt's notation with x, y and z along a, b and c. Symmetry, and Kleinman's at low frequency, gives the entries that aren't listed, and all change sign in the inverted crystal.", "A powder's d is Kurtz and Perry's root mean square over orientations, which ignores phase matching. The largest d is a size, without its sign.", "Copper's filled 3d levels lie too high in r²SCAN, which often makes the gap far too narrow, so the electrons' response may be several times too large.", "The remaining notes are on the crystal's structure and ground state.", "r²SCAN puts Cu's and Ag's filled d levels too high, so such a compound's gap is typically 0.6 to 1.1 eV too narrow, and can close."], "values": {"powder_d_pm_per_V": 42.0, "largest_d_with_pump_and_harmonic_polarised_alike_pm_per_V": 57.4, "light_polarised_for_that_d": "at θ = 55° from z and φ = 0° from x", "d_pm_per_V": {"d31": -49.7, "d14": -0.61}, "refractive_indices_for_light_polarised": {"across c": 2.772, "along c": 2.793}, "miller_ratio_pm_per_V": 0.138}, "structure": {"cell": {"a": 5.22, "c": 10.256}, "sites": [["Cu", "2a", 0, 0, 0], ["Cu", "2c", 0, 0.5, 0.25], ["In", "2b", 0, 0, 0.5], ["B", "2d", 0, 0.5, 0.75], ["S", "8g", 0.2027, 0.2654, 0.8564]], "relaxed_in": "r²SCAN", "starting_structure": "a calculated one, made by putting other elements into a structure from the Materials Project or the Crystallography Open Database and relaxing it with the learned potential PET-OMat"}, "ground_state": {"method": "r²SCAN", "program": "dft", "energy_above_hull_meV_per_atom": 27, "magnetic_order": "none"}, "notes_on_the_results": {"notes": ["Miller's ratio is the powder's d over the cube of the mean linear susceptibility. The run bounds its own numerical error at 0.02 pm/V in an entry of d."]}, "run_times": {"this_property": ["r²SCAN DFPT Raman tensors and χ⁽²⁾ with their ground state (8 atoms, 5×5×5 k-mesh, 9×9×9 k-mesh for the density and further k-points of its own for the field's response): 3.4 min on 16 vCPUs (AMD EPYC)."]}}